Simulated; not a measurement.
{"formula": "Re", "space_group": "P6_3/mmc", "property": "relaxed structure and ground state", "method": {"name": "r²SCAN0", "program": "dft", "in_general": "The crystal is relaxed with density functional theory in a plane-wave PAW code, using r²SCAN0, a hybrid of r²SCAN with a quarter of exact exchange, with spin. DFT starts from a learned potential's guess (PET-MAD or PET-OMat) where that lies near the starting structure, and from the starting structure too where the guess goes far. A few collinear magnetic orders are tried wherever a moment survives, and the relaxation keeps the starting symmetry unless such an order lowers it. All this is at 0 K, for perfectly ordered crystals, without zero-point energy, spin–orbit coupling, a Hubbard U or long-range dispersion forces. Here r²SCAN relaxes each crystal first and searches its magnetic orders. r²SCAN0 then relaxes it again on a coarser k-mesh, and its energy is corrected to the usual mesh by the change that r²SCAN shows between the two. In HSE06, where we tested it, that leaves an error of about 2 meV per atom in an insulator, and up to 20 in a metal. Where both functionals give a crystal no moments and a gap of over 0.15 eV, and r²SCAN shows that the coarser mesh displaces its structure, that is corrected in the same way."}, "notes": ["r²SCAN0 began from r²SCAN's result, and ran on a coarser k-mesh. Its energy is corrected to the usual mesh by the change that r²SCAN shows between the two, which in a metal leaves it uncertain by 5 to 20 meV per atom."], "values": {"volume_Å3_per_atom": 14.41, "density_g_per_cm3": 21.45, "formation_energy_eV_per_atom": 0.0, "band_gap_eV": 0.0, "magnetic_order": "none"}, "structure": {"cell": {"a": 2.739, "c": 4.436}, "sites": [["Re", "2c", "1/3", "2/3", 0.25]], "relaxed_in": "r²SCAN0", "starting_structure": "a measured one from the Crystallography Open Database", "before_relaxation": {"space_group": "P6_3/mmc", "cell": {"a": 2.761, "c": 4.458}, "sites": [["Re", "2c", "1/3", "2/3", 0.25]]}}, "measured": ["Measured at an unlisted temperature: a = 2.761 Å and c = 4.458 Å (Wyckoff, Crystal Structures, volume 1, 1963; COD 9008512). The relaxed volume is 2.1% smaller."], "notes_on_the_results": {"notes": ["Relaxed Re: space group P6_3/mmc, 2 atoms in the primitive cell, 14.41 Å³ per atom, 21.45 g/cm³", "Neighbours: Re has 12 Re (6 at 2.72 and 6 at 2.74 Å) [anticuboctahedron].", "Formation energy: 0.000 eV per atom, from hcp Re (space group P6_3/mmc).", "Magnetism: no moments. No lower state with moments came from a search in r²SCAN, or from a start with high spins in r²SCAN0.", "r²SCAN had relaxed the crystal to 14.70 Å³ per atom.", "Band gap (r²SCAN0): none, so it is a metal."]}, "run_times": {"this_calculation": ["r²SCAN single point, 5 runs (2 atoms): from 1 s (2,250 k-points, light settings) to 6 s (8,640 k-points) on 4 vCPUs, summing to 18 s.", "r²SCAN relaxation, 2 runs (2 atoms, 4 steps): 8 s (3,564 k-points) and 16 s (8,640 k-points) on 4 vCPUs (AMD EPYC).", "r²SCAN0 single point, 3 runs (2 atoms, 1,764 k-points): from 33 s to 2.2 min (spin-polarised) on 16 vCPUs (AMD EPYC), summing to 4.5 min.", "r²SCAN0 relaxation (2 atoms, 1,764 k-points, 5 steps): 93 s on 16 vCPUs (AMD EPYC).", "Together these used 99 vCPU-minutes."]}}